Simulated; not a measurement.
{"formula": "Au4Zn2In", "space_group": "Cmcm", "property": "plasma frequency and Fermi velocity", "method": {"name": "r²SCAN", "program": "The DFT code and BoltzTraP2 26.3.1", "known_error": "In our tests on 28 metals, its plasma frequencies missed the measured ones by 13% in the median and were mostly too high, most of all in the magnets Fe and FeSn, at 1.7 and 2.6 times the measured."}, "notes": ["BoltzTraP2 interpolated the bands from 423 irreducible k-points. The sums over the Fermi surface are at 300 K, without spin–orbit coupling. The plasma frequency is Drude's, unscreened. All electrons are taken to have one mean free path λ, which isn't calculated. Correlations that make electrons heavier are left out."], "structure": {"cell": {"a": 4.922, "b": 7.476, "c": 13.551}, "sites": [["Au", "4a", 0, 0, 0], ["Au", "4c", 0, 0.4005, 0.25], ["Au", "8f", 0, 0.2872, 0.6291], ["Zn", "8f", 0, 0.3522, 0.0601], ["In", "4c", 0, 0.0441, 0.25]], "relaxed_in": "r²SCAN", "starting_structure": "a calculated one from the Alexandria database"}, "values": {"plasma_frequency_eV": 6.29, "rms_fermi_velocity_1e5_m_per_s": 10.1, "resistivity_times_mean_free_path_1e-16_ohm_m2": 13.5, "lowest_plasma_frequency_eV": 5.09, "highest_plasma_frequency_eV": 7.22, "resistivity_times_mean_free_path_along_best_axis_1e-16_ohm_m2": 10.6, "resistivity_times_mean_free_path_along_worst_axis_1e-16_ohm_m2": 18.8}, "ground_state": {"method": "r²SCAN", "program": "dft", "energy_above_hull_meV_per_atom": 78, "magnetic_order": "none"}, "notes_on_the_results": {"notes": ["The plasma frequency is 7.22 eV along a, 6.37 along b and 5.09 along c, with a root mean square of 6.29. On their own k-mesh, these sums have 0.26 states per eV and atom at the Fermi level.", "The resistivity times λ is 10.6 × 10⁻¹⁶ Ω m² along a, 13.4 along b and 18.8 along c, with a harmonic mean of 13.5."]}, "run_times": {"this_property": ["r²SCAN single point with band energies, 5 runs (14 atoms, 243 k-points): from 24 s (bands at 78 k-points) to 52 s (bands at 320 k-points) on 16 vCPUs (Intel Xeon), summing to 3.5 min.", "BoltzTraP2, band interpolation and Boltzmann transport, 3 runs (14 atoms, 10 bands): from 19 s (78 irreducible k-points) to 31 s (160 irreducible k-points) on 4 vCPUs (AMD EPYC), summing to 69 s.", "Together these used 60 vCPU-minutes."]}}